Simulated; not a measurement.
{"formula": "Ba4AsPO", "space_group": "Cmcm", "property": "refractive index and optical absorption", "method": {"name": "r²SCAN+rVV10 by independent particles, moved to HSE06's gap, without excitons, local fields, phonons or spin–orbit coupling", "program": "dft", "known_error": "In our tests on 54 crystals with direct gaps over 1.2 eV, it missed the refractive index measured below the gap by 3% on average, while Abbe numbers were about a quarter too high, and absorption near the edge was often only half the measured."}, "notes": ["The onsets share the error of HSE06's gap. In our tests on 150 semiconductors to which it gave 1 to 4 eV, HSE06 missed the measured gap by 0.3 eV on average, and was up to about 1 eV too narrow in ionic ones.", "Coordinates of k are in the reciprocal axes of the conventional cell."], "caution": "Some of these results are doubtful; see the notes after them.", "structure": {"cell": {"a": 7.232, "b": 17.072, "c": 7.236}, "sites": [["Ba", "4c", 0, 0.0708, 0.25], ["Ba", "4c", 0, 0.4232, 0.25], ["Ba", "8d", 0.25, 0.25, 0], ["As", "4c", 0, 0.6135, 0.25], ["P", "4c", 0, 0.8847, 0.25], ["O", "4c", 0, 0.2551, 0.25]], "relaxed_in": "r²SCAN+rVV10", "starting_structure": "a calculated one from the Alexandria database"}, "values": {"refractive_index_at_long_wavelengths": 2.72, "electronic_permittivity": 7.38, "refractive_index_at_589_nm": 3.12, "refractive_index_at_589_nm_by_polarisation": {"along a": 3.08, "along b": 3.21, "along c": 3.07}, "birefringence_at_long_wavelengths": 0.078, "birefringence_at_589_nm": 0.137, "abbe_number": null, "onset_of_direct_absorption_at_1_per_μm_eV": 1.29, "onset_above_band_gap_eV": 0.03, "onset_of_direct_absorption_at_10_per_μm_eV": 2.41, "direct_absorption_at_589_nm_per_μm": 7.7, "efficiency_of_an_ideal_solar_cell_0.5_μm_thick_by_direct_absorption_percent": 31.3}, "ground_state": {"method": "r²SCAN+rVV10", "program": "dft", "energy_above_hull_meV_per_atom": 8, "magnetic_order": "none"}, "notes_on_the_results": {"notes": ["Every transition is moved up by 0.33 eV, which makes the least direct gap 1.26 eV, as in HSE06. That is also its band gap.", "The transition across r²SCAN+rVV10's least direct gap, at the zone-boundary point k = (0, 1, 0), is allowed: its Kane energy 2|p|²/m is 2.18 eV, as a mean over polarisations (3.3 along a, 0.00 along b and 3.3 along c). That is summed over the 2 transitions within about 0.03 eV of the lowest.", "Some polarisation reaches 1 per μm at 1.27 eV, and at 1.83 eV all of them do, a spread of 0.56 eV. By axis, it is first reached at 1.27 eV along a, 1.83 eV along b and 1.27 eV along c.", "Up to 8 eV, the mean ε₂, smoothed, has peaks of 8.6 at 2.9 eV, 7.9 at 4.0 eV and 7.3 at 5.3 eV.", "Light of 589 nm lies above the direct gap, so the index there is the real part of a complex one, which we haven't tested and which can change fast with the wavelength. The mean index rises by 0.5840 from 656 to 486 nm, for an Abbe number of 3.6, which doesn't count, since the crystal absorbs at or near those wavelengths.", "Sunlight (AM1.5G) offers 37.2 mA/cm² above the band gap of 1.26 eV, of which a film 500 nm thick on a mirror, with no reflection at its front, absorbs 35.4. With only the radiative loss of a perfect absorber with that gap, a film's efficiency would be 31.3%.", "Spin–orbit coupling, which is left out, narrows the band gap by 0.05 eV, and may move the onsets by as much.", "The remaining notes are on the crystal's structure and ground state.", "At its size, the gap in r²SCAN+rVV10 is typically 20 to 40% too narrow, by our tests, and can be under half the real one."]}, "run_times": {"this_property": ["HSE06 single point with band energies (14 atoms, 36 k-points, bands at 4 k-points): 43 s on 16 vCPUs (AMD EPYC).", "r²SCAN+rVV10 single point with independent-particle optics, 2 runs (14 atoms, 36 k-points): 41 s (1 k-point for the optics, 63 empty bands) and 23 min (118 empty bands) on 4 vCPUs (AMD EPYC).", "Together these used 1.8 vCPU-hours."]}}